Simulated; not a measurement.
{"material": "amorphous SiO₂/largely crystalline HfO₂ with an oxide layer of 75% Tc and 25% Be", "family": "dipole layers between amorphous silica and largely crystalline hafnia", "design": {"dopant": "Be", "codopant": "Tc", "share": 75}, "added_cations_1e14_per_cm2": {"Be": 1.81, "Tc": 5.44}, "method": "Learned potentials made this structure. NEP89 quenched the two films, and PET-MAD relaxed them, and then, with every mass set to 25 u, melted the middle of the stack at 5000 K, held it at 3200 K for 4.5 ps, cooled it to 1400 K in 9 ps and then to 100 K, and relaxed it. r²SCAN at 500 eV (PAW, Γ point, dipole correction) then relaxed it for up to 12 steps, towards 0.12 eV/Å. Atoms tagged 0 stayed where the potentials put them, and those tagged 2 moved as one body. The undoped stacks' and crystalline oxides' values were calculated beforehand in the DFT code, with the same PAW files. A threshold shift is the vacuum step of a blank, which is the same stack with a layer of HfO₂, less this stack's. In trials with Tc alone, no chain of bonds joined the silica to the hafnia in 8 of 11 cells. The shift of such a cell is that of two separate faces with the oxide between them, and not of a bonded gate stack.", "check_against_measurements": "This method missed its check: for six elements, differences between mean shifts were 0.32 V off, where 0.25 was allowed and predicting no change gives 0.44. That supports a large change's direction, and not its size. The other quantities are unchecked. No measured shift was compared for Be. No measured shift was compared for Tc.", "limits": "There is no silicon channel, gate metal or fixed charge, and the layer was put at the interface by hand. The potentials have no explicit long-range electrostatics. PET-MAD's energies favour large dipoles more than r²SCAN's do, so it probably exaggerates differences between layers. The slab's free faces can set its gap. The melt's height is fixed by an assumed volume for each oxide, which the added thickness mostly repeats.", "note": "This is one small glass. Its step scatters from glass to glass by 0.6 to 1.2 V, depending on the layer, so only the mean of many is a prediction. A state's shares are as the DFT code divides it among the atoms, and another division would give other shares.", "zero_of_the_shifts": "The blank only adds HfO₂ to HfO₂, which should shift nothing, yet its vacuum step lies 0.26 ± 0.05 V from that of the stack with no layer, for an unknown cause. So the zero of these shifts is unsure by about that much, and those from the blank were mostly more negative than the measured ones.", "r2SCAN": {"vacuum_step_hafnia_less_silica_eV": -2.657, "slab_gap_eV": 1.086, "highest_filled_state_shares": {"O": 0.96, "Si": 0.04, "Hf": 0.0, "Tc": 0.0, "Be": 0.0}, "lowest_empty_state_shares": {"O": 0.44, "Si": 0.0, "Hf": 0.04, "Tc": 0.52, "Be": 0.0}, "threshold_shift_V": 1.659, "largest_force_left_eV_per_angstrom": 0.107, "dopants": {"Be": {"effective_coordination_number": 3.48, "oxygen_bond_angstrom": 1.601, "share_of_its_oxygens_on_Si": 0.0, "share_of_its_oxygens_on_Hf": 0.86}, "Tc": {"effective_coordination_number": 3.93, "oxygen_bond_angstrom": 1.73, "share_of_its_oxygens_on_Si": 0.0, "share_of_its_oxygens_on_Hf": 0.52}}, "Si_O_Si_bridges": 48, "oxygens_on_one_Si": 0, "O_O_bonds": 0}, "structure_from_the_learned_potentials": {"cell_angstrom": [10.5, 10.5, 31.0], "elements": "O O Si Si Si Si O Si O O O Si O O O O O O O O Si Si Si Si O O O O O O O Si O O O O O O Si O Si O O O Si Si Si Si O O Si Si Si O O O Si O O O O O O Si Si Si O O O O O O Hf O O O Hf O Hf O O Hf Hf O Hf O O O O Hf O Hf Hf O O O O O O O O O O O O O O O O Hf O O Hf Hf O Hf O O O O Hf Hf Hf O Hf Hf Hf Hf O O O O O O Hf O O O O Hf Hf O O Hf O O Tc O Be O O Tc O O Tc O O O Tc O O O Tc O Tc Be O O O O O O O O O", "tags": "0100001111100111010100100100001000100110110110111110111110110001001100001121112222212221222111221122212121111112122221121212122112112221121121211111111111111111111111111111111", "positions_angstrom": [[1.488, 1.186, 6.833], [3.669, 1.5, 9.732], [5.208, 3.607, 6.177], [2.001, 6.512, 8.398], [0.108, 1.765, 7.528], [2.524, 10.424, 6.607], [0.289, 3.884, 10.926], [8.104, 1.215, 11.647], [3.62, 3.28, 11.646], [3.976, 0.576, 12.175], [8.315, 4.584, 11.661], [10.142, 4.735, 7.828], [2.964, 9.984, 8.126], [9.702, 9.033, 10.382], [4.675, 9.626, 10.15], [7.189, 8.714, 10.608], [0.076, 7.246, 5.034], [5.195, 5.65, 19.542], [6.92, 10.474, 6.046], [5.724, 8.968, 12.616], [5.449, 0.636, 6.38], [6.545, 5.991, 6.319], [4.16, 4.795, 11.422], [3.738, 6.014, 6.042], [5.057, 3.62, 7.794], [7.003, 2.359, 11.964], [7.717, 6.801, 5.563], [5.443, 2.107, 5.7], [2.614, 6.814, 5.21], [1.752, 9.341, 5.676], [2.214, 7.168, 9.849], [5.653, 4.68, 8.857], [9.348, 0.839, 7.018], [1.266, 7.563, 7.402], [8.603, 7.957, 12.563], [9.539, 5.99, 7.007], [3.376, 6.123, 7.627], [3.238, 8.495, 11.986], [9.503, 4.835, 10.597], [9.103, 8.836, 6.149], [4.436, 9.546, 11.771], [0.212, 1.794, 9.17], [10.342, 3.314, 7.047], [9.62, 1.749, 11.714], [6.867, 3.899, 11.466], [9.23, 7.217, 5.963], [3.257, 1.752, 11.283], [7.312, 8.954, 12.219], [4.458, 5.187, 9.856], [9.13, 4.456, 9.06], [0.32, 2.253, 10.753], [4.172, 0.146, 9.005], [2.33, 7.266, 11.475], [6.618, 3.863, 9.857], [9.749, 6.418, 10.609], [0.85, 7.643, 12.084], [9.843, 7.785, 11.466], [7.96, 9.428, 8.243], [1.653, 1.623, 11.393], [7.996, 0.659, 10.118], [6.523, 4.466, 5.751], [3.907, 4.44, 5.614], [3.986, 0.092, 5.86], [8.261, 9.591, 9.789], [1.427, 7.761, 5.785], [8.323, 10.082, 6.816], [5.645, 4.75, 12.13], [3.064, 5.874, 11.955], [5.176, 6.732, 5.852], [1.083, 5.178, 8.438], [6.45, 5.825, 7.97], [5.37, 0.556, 7.999], [4.083, 9.465, 21.462], [1.989, 2.568, 22.01], [7.538, 4.134, 24.144], [9.227, 0.206, 19.565], [7.184, 4.174, 18.956], [9.263, 5.796, 22.384], [7.539, 7.915, 25.523], [0.544, 6.668, 23.941], [4.039, 4.14, 24.153], [5.789, 5.25, 24.427], [4.037, 7.918, 25.529], [5.818, 5.491, 22.347], [5.789, 0.006, 24.436], [0.539, 4.139, 24.153], [9.288, 1.369, 25.916], [2.163, 5.432, 22.279], [2.288, 1.374, 25.923], [4.038, 2.67, 25.547], [5.789, 1.371, 25.913], [9.687, 8.828, 19.572], [7.408, 6.673, 21.752], [4.052, 9.465, 15.216], [2.289, 9.066, 25.96], [2.289, 3.818, 25.966], [1.416, 8.68, 15.615], [6.466, 0.036, 19.911], [9.285, 3.814, 25.965], [0.542, 9.393, 24.143], [4.031, 1.421, 23.96], [10.173, 3.386, 20.868], [2.287, 6.624, 25.907], [6.367, 8.885, 17.707], [7.537, 1.416, 23.958], [8.001, 5.247, 20.413], [4.025, 1.07, 20.636], [2.832, 3.092, 18.929], [7.78, 2.402, 20.111], [2.945, 0.977, 18.938], [0.034, 0.226, 14.923], [4.027, 6.669, 23.943], [7.302, 1.179, 21.679], [0.541, 7.916, 25.528], [5.791, 9.062, 25.955], [2.289, 0.012, 24.441], [7.539, 9.389, 24.137], [0.26, 8.966, 21.25], [8.715, 3.505, 18.023], [4.037, 9.393, 24.143], [4.161, 2.414, 22.077], [0.538, 2.669, 25.548], [1.675, 4.076, 20.671], [9.29, 6.619, 25.895], [0.715, 0.934, 21.799], [9.289, 5.25, 24.427], [2.288, 5.256, 24.432], [4.117, 6.172, 21.509], [5.711, 10.478, 22.352], [5.792, 3.816, 25.966], [7.444, 0.865, 17.374], [2.347, 10.409, 22.36], [5.787, 6.622, 25.894], [0.54, 1.421, 23.961], [7.539, 2.667, 25.544], [1.102, 1.3, 19.811], [9.242, 0.602, 22.298], [9.287, 9.059, 25.953], [3.847, 4.09, 21.048], [9.591, 2.196, 19.204], [9.29, 0.006, 24.436], [2.665, 5.653, 19.487], [7.537, 6.663, 23.939], [0.882, 7.175, 21.942], [0.318, 5.856, 20.516], [7.854, 10.445, 12.619], [0.359, 10.496, 16.544], [6.916, 5.458, 17.381], [2.631, 8.347, 18.75], [8.212, 8.048, 20.574], [3.4, 6.862, 14.836], [3.078, 8.214, 15.765], [3.421, 7.897, 17.491], [6.085, 2.653, 22.108], [0.693, 6.04, 18.356], [4.67, 0.666, 17.774], [1.174, 7.835, 18.98], [6.948, 4.424, 14.722], [7.382, 5.761, 15.655], [0.636, 4.296, 18.628], [9.593, 6.618, 18.251], [5.355, 7.836, 21.358], [6.253, 10.491, 18.179], [10.246, 1.44, 17.267], [4.079, 4.516, 18.663], [9.481, 4.927, 21.043], [3.934, 5.01, 17.096], [1.357, 6.116, 16.825], [5.371, 3.245, 18.649], [3.227, 9.493, 19.58], [9.047, 5.997, 15.519], [2.784, 7.809, 21.692], [9.903, 9.283, 17.339], [2.022, 0.186, 17.204], [6.586, 7.138, 15.071]]}, "structure_after_r2SCAN": {"cell_angstrom": [10.5, 10.5, 31.0], "elements": "O O Si Si Si Si O Si O O O Si O O O O O O O O Si Si Si Si O O O O O O O Si O O O O O O Si O Si O O O Si Si Si Si O O Si Si Si O O O Si O O O O O O Si Si Si O O O O O O Hf O O O Hf O Hf O O Hf Hf O Hf O O O O Hf O Hf Hf O O O O O O O O O O O O O O O O Hf O O Hf Hf O Hf O O O O Hf Hf Hf O Hf Hf Hf Hf O O O O O O Hf O O O O Hf Hf O O Hf O O Tc O Be O O Tc O O Tc O O O Tc O O O Tc O Tc Be O O O O O O O O O", "tags": "0100001111100111010100100100001000100110110110111110111110110001001100001121112222212221222111221122212121111112122221121212122112112221121121211111111111111111111111111111111", "positions_angstrom": [[1.488, 1.186, 6.833], [3.671, 1.498, 9.738], [5.208, 3.607, 6.177], [2.001, 6.512, 8.398], [0.108, 1.765, 7.528], [2.524, 10.424, 6.607], [0.286, 3.881, 10.924], [8.104, 1.216, 11.637], [3.625, 3.28, 11.651], [3.975, 0.575, 12.178], [8.314, 4.588, 11.657], [10.142, 4.735, 7.828], [2.964, 9.984, 8.126], [9.711, 9.038, 10.383], [4.688, 9.624, 10.145], [7.202, 8.706, 10.607], [0.076, 7.246, 5.034], [5.321, 5.918, 19.389], [6.92, 10.474, 6.046], [5.731, 8.969, 12.603], [5.449, 0.636, 6.38], [6.545, 5.991, 6.319], [4.167, 4.794, 11.422], [3.738, 6.014, 6.042], [5.057, 3.62, 7.794], [7.007, 2.36, 11.965], [7.717, 6.801, 5.563], [5.443, 2.107, 5.7], [2.614, 6.814, 5.21], [1.752, 9.341, 5.676], [2.216, 7.169, 9.851], [5.653, 4.68, 8.857], [9.348, 0.839, 7.018], [1.266, 7.563, 7.402], [8.62, 7.968, 12.564], [9.539, 5.99, 7.007], [3.376, 6.123, 7.627], [3.244, 8.503, 11.986], [9.505, 4.838, 10.592], [9.103, 8.836, 6.149], [4.444, 9.551, 11.756], [0.208, 1.788, 9.172], [10.342, 3.314, 7.047], [9.62, 1.744, 11.709], [6.869, 3.898, 11.46], [9.23, 7.217, 5.963], [3.256, 1.755, 11.281], [7.322, 8.952, 12.213], [4.463, 5.187, 9.863], [9.126, 4.464, 9.061], [0.321, 2.252, 10.746], [4.172, 0.146, 9.005], [2.34, 7.269, 11.47], [6.616, 3.857, 9.858], [9.751, 6.421, 10.616], [0.862, 7.643, 12.086], [9.857, 7.791, 11.462], [7.96, 9.428, 8.243], [1.653, 1.628, 11.4], [7.981, 0.651, 10.118], [6.523, 4.466, 5.751], [3.907, 4.44, 5.614], [3.986, 0.092, 5.86], [8.269, 9.588, 9.782], [1.427, 7.761, 5.785], [8.323, 10.082, 6.816], [5.65, 4.745, 12.137], [3.077, 5.881, 11.961], [5.176, 6.732, 5.852], [1.083, 5.178, 8.438], [6.45, 5.825, 7.97], [5.37, 0.556, 7.999], [4.351, 9.611, 21.304], [2.262, 2.718, 21.827], [7.809, 4.254, 23.986], [9.467, 0.221, 19.282], [7.576, 4.23, 18.761], [9.523, 5.865, 22.223], [7.81, 8.035, 25.365], [0.814, 6.788, 23.783], [4.31, 4.26, 23.995], [6.06, 5.37, 24.269], [4.308, 8.038, 25.37], [6.092, 5.611, 22.191], [6.06, 0.126, 24.277], [0.81, 4.259, 23.995], [9.559, 1.489, 25.758], [2.431, 5.565, 22.127], [2.559, 1.494, 25.765], [4.309, 2.79, 25.389], [6.06, 1.491, 25.755], [9.96, 8.856, 19.36], [7.705, 6.759, 21.589], [4.396, 9.642, 15.125], [2.56, 9.186, 25.802], [2.56, 3.938, 25.808], [1.748, 8.827, 15.456], [6.702, 0.182, 19.732], [9.556, 3.934, 25.807], [0.812, 9.513, 23.985], [4.302, 1.541, 23.802], [10.449, 3.504, 20.656], [2.558, 6.744, 25.748], [6.735, 9.191, 17.39], [7.808, 1.536, 23.8], [8.275, 5.344, 20.226], [4.281, 1.232, 20.497], [3.085, 3.238, 18.824], [8.081, 2.476, 19.927], [3.185, 1.099, 18.793], [0.37, 0.328, 14.721], [4.298, 6.789, 23.784], [7.559, 1.305, 21.523], [0.812, 8.036, 25.37], [6.062, 9.182, 25.797], [2.56, 0.132, 24.283], [7.81, 9.509, 23.979], [0.503, 9.056, 21.072], [9.104, 3.606, 17.853], [4.308, 9.513, 23.985], [4.409, 2.584, 21.923], [0.809, 2.789, 25.39], [1.918, 4.236, 20.483], [9.561, 6.739, 25.737], [0.988, 1.079, 21.664], [9.56, 5.37, 24.269], [2.559, 5.376, 24.274], [4.381, 6.342, 21.437], [5.995, 10.591, 22.197], [6.063, 3.936, 25.808], [7.67, 1.268, 17.304], [2.612, 10.551, 22.207], [6.058, 6.742, 25.736], [0.811, 1.541, 23.802], [7.81, 2.787, 25.386], [1.338, 1.389, 19.662], [9.51, 0.726, 22.109], [9.558, 9.179, 25.795], [4.128, 4.271, 20.85], [9.883, 2.196, 19.009], [9.561, 0.126, 24.278], [2.84, 5.789, 19.27], [7.808, 6.782, 23.781], [1.143, 7.303, 21.781], [0.562, 5.986, 20.359], [7.851, 10.447, 12.616], [0.66, 10.571, 16.339], [7.146, 5.488, 17.23], [2.923, 8.499, 18.576], [8.487, 8.131, 20.428], [3.752, 7.037, 14.673], [3.419, 8.372, 15.615], [3.734, 8.028, 17.345], [6.339, 2.77, 21.942], [0.991, 6.188, 18.174], [4.93, 0.886, 17.64], [1.482, 7.985, 18.824], [7.266, 4.339, 14.621], [7.644, 5.73, 15.491], [0.898, 4.456, 18.401], [9.878, 6.82, 18.137], [5.606, 7.979, 21.227], [6.531, 10.739, 17.996], [10.541, 1.519, 17.07], [4.395, 4.628, 18.597], [9.759, 5.031, 20.855], [4.208, 5.045, 17.004], [1.61, 6.308, 16.634], [5.666, 3.388, 18.586], [3.51, 9.64, 19.427], [9.301, 6.016, 15.393], [3.041, 7.964, 21.568], [10.172, 9.37, 17.097], [2.299, 0.254, 17.106], [6.809, 7.054, 14.86]]}, "run_times": ["melt and quench of 2 cells with the learned potential PET-MAD, 64 runs (175 atoms): 2,237 to 7,540 s each on 4 vCPUs (AMD EPYC, Intel Xeon).", "r²SCAN relaxation, 126 runs (175 atoms): 213 to 1,659 s each on 16 vCPUs (AMD EPYC, Intel Xeon).", "HSE06 single point, 3 runs (175 atoms): 982 to 1,616 s each on 16 vCPUs (AMD EPYC, Intel Xeon)."]}